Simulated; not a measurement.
{"series": "CCHCC*, on the clean faces of conductors", "what_changes": "the face", "about": "These values are gathered from the members' own records, and the series may have further members that aren't given here. A pair of members is compared in the methods that have both. The methods disagree on it if two put it in opposite orders, each by more than any stated margin, and it's otherwise too close to tell if one is within that margin. Signs are counted likewise. A percentage is null where the mean size is within the margin. Agreement between methods doesn't show that they're right.", "quantities": [{"quantity": "the energy of 4 CH4(g) → CCHCC* + 7.5 H2(g), in eV", "methods_and_checks": ["Plane-wave PAW DFT. rev-vdW-DF2 made the structures and vibrations, from starts that learned potentials proposed, and r²SCAN+rVV10, optB88-vdW and RPBE are single points on those structures. optB88-vdW is close kin to rev-vdW-DF2, so their agreement shows little, and RPBE has no dispersion, so it binds large fragments too weakly. A star marks what is adsorbed. Each fragment is alone in its cell on a clean face, where a film that grows is crowded and rough. Energies are electronic, with no zero-point energy unless they say so. Against 9 binding energies of H, O and small molecules on Ru, Rh and Ir, derived from measurements, the mean absolute error was 0.33 eV (29% of the mean size) in rev-vdW-DF2, 0.49 (43%) in r²SCAN+rVV10, 0.33 (29%) in optB88-vdW and 0.29 (25%) in RPBE. In rev-vdW-DF2, all of them were too strong. RPBE's error is mostly that of NH₃ and two alkanes, which it binds too weakly or not at all. In rev-vdW-DF2, 7 differences between them of over 0.2 eV (0.61 on average) were 25% off, and 100% had the right sign. So rev-vdW-DF2 missed our pass mark (0.2 eV and 25%, with differences under 50% off and 85% right in sign). Trends between faces are barely tested. No measured case had a halogen, a precursor or a large ligand, or was on Mo or a compound."], "members": [{"member": "CoAl(110)", "rev-vdW-DF2": 5.43, "r²SCAN+rVV10": 5.92, "optB88-vdW": 5.49, "RPBE": 6.61}, {"member": "Cu(111)", "rev-vdW-DF2": 7.98, "r²SCAN+rVV10": 8.31, "optB88-vdW": 7.98, "RPBE": 9.21}, {"member": "HfSi(210)", "rev-vdW-DF2": 5.86, "r²SCAN+rVV10": 6.6, "optB88-vdW": 5.86, "RPBE": 7.25}, {"member": "IrAl(110)", "rev-vdW-DF2": 6.56, "r²SCAN+rVV10": 7.09, "optB88-vdW": 6.67, "RPBE": 7.72}, {"member": "Mo(110)", "rev-vdW-DF2": 3.67, "r²SCAN+rVV10": 4.14, "optB88-vdW": 3.78, "RPBE": 4.93}, {"member": "PtSi(011)", "rev-vdW-DF2": 7.1, "r²SCAN+rVV10": 7.65, "optB88-vdW": 6.98, "RPBE": 8.11}, {"member": "Rh(211)", "rev-vdW-DF2": 4.82, "r²SCAN+rVV10": 5.26, "optB88-vdW": 5.12, "RPBE": 6.43}, {"member": "Ru(0001)", "rev-vdW-DF2": 4.79, "r²SCAN+rVV10": 5.26, "optB88-vdW": 4.96, "RPBE": 6.14}, {"member": "Ru(10-11)", "rev-vdW-DF2": 4.12, "r²SCAN+rVV10": 4.56, "optB88-vdW": 4.34, "RPBE": 5.5}, {"member": "Ru(10-15)", "rev-vdW-DF2": 4.18, "r²SCAN+rVV10": 4.63, "optB88-vdW": 4.4, "RPBE": 5.62}, {"member": "RuAl(110)", "rev-vdW-DF2": 5.26, "r²SCAN+rVV10": 5.69, "optB88-vdW": 5.39, "RPBE": 6.48}, {"member": "W(110)", "rev-vdW-DF2": 3.29, "r²SCAN+rVV10": 3.6, "optB88-vdW": 3.46, "RPBE": 4.52}, {"member": "θ-CuAl₂(101)", "rev-vdW-DF2": 7.14, "r²SCAN+rVV10": 7.86, "optB88-vdW": 6.99, "RPBE": 8.45}], "agreement": {"margin": 0.05, "all methods but RPBE": {"on_each_member's_sign": {"agree": 13, "disagree": 0}, "on_each_pair's_order": {"agree": 76, "disagree": 0, "too_close_to_tell": 2}}, "all methods": {"on_each_member's_sign": {"agree": 13, "disagree": 0}, "on_each_pair's_order": {"agree": 75, "disagree": 0, "too_close_to_tell": 3}}, "r²SCAN+rVV10 against rev-vdW-DF2": {"on_each_member's_sign": {"agree": 13, "disagree": 0}, "on_each_pair's_order": {"agree": 76, "disagree": 0, "too_close_to_tell": 2}, "mean_difference": 0.49, "mean_absolute_difference_as_percent_of_the_mean_size": 9.1, "mean_absolute_difference_in_changes_between_members_as_percent_of_their_mean_size": 8.0}, "optB88-vdW against rev-vdW-DF2": {"on_each_member's_sign": {"agree": 13, "disagree": 0}, "on_each_pair's_order": {"agree": 76, "disagree": 0, "too_close_to_tell": 2}, "mean_difference": 0.0938, "mean_absolute_difference_as_percent_of_the_mean_size": 2.5, "mean_absolute_difference_in_changes_between_members_as_percent_of_their_mean_size": 9.0}, "RPBE against rev-vdW-DF2": {"on_each_member's_sign": {"agree": 13, "disagree": 0}, "on_each_pair's_order": {"agree": 75, "disagree": 0, "too_close_to_tell": 3}, "mean_difference": 1.29, "mean_absolute_difference_as_percent_of_the_mean_size": 23.9, "mean_absolute_difference_in_changes_between_members_as_percent_of_their_mean_size": 9.9}}}]}